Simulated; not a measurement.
{"formula": "Cs4AcU3Se8", "space_group": "R-3m", "property": "Bader charges", "method": {"name": "r²SCAN+rVV10, with Bader's analysis of the density", "program": "our DFT code", "known_error": "In our tests on over 100 crystals, our DFT code's and VASP's mean charges of an element differed by 0.01 e in the median, and by about 0.3 e at most, in perchlorates, where our DFT code's match a calculation with all the electrons."}, "notes": ["A Bader charge is not an oxidation state: in a salt it's usually smaller, and in an alloy it also counts how the atoms share the space.", "Our own script averages the atoms' charges, and gives any maximum of the density on a bond between two like atoms of a non-metal or metalloid to those atoms.", "The values leave out spin–orbit coupling.", "The remaining notes are on the crystal's structure and ground state.", "A partly filled 5f shell has several states in r²SCAN, and a calculation can end in one that is up to 0.1 eV per atom above the lowest, with another gap and another ranking of the magnetic orders.", "The ground state's moments on uranium are the spins alone, without the orbital moments that spin–orbit coupling brings. The real moments on uranium, and their order, may be quite different, or they may vanish.", "r²SCAN puts the filled 5f levels of uranium too high and the empty ones too low, so the real gap may be much wider than r²SCAN's.", "r²SCAN+rVV10 can choose the wrong magnetic order, or give one to a crystal that really has none."], "caution": "The crystal's structure or ground state is in some doubt; see the notes after the results.", "structure": {"cell": {"a": 8.842, "c": 25.027}, "sites": [["Cs", "3a", 0, 0, 0], ["Cs", "9e", 0.5, 0, 0], ["Ac", "3b", 0, 0, 0.5], ["U", "9d", 0.5, 0, 0.5], ["Se", "6c", 0, 0, 0.2299], ["Se", "18h", 0.1612, 0.8388, 0.1019]], "relaxed_in": "r²SCAN+rVV10", "starting_structure": "a calculated one from the Alexandria database"}, "values": {"mean_charges_e": {"Cs": 0.77, "Ac": 1.98, "U": 1.85, "Se": -1.32}, "mean_basin_volumes_Å3": {"Cs": 38.9, "Ac": 25.9, "U": 23.5, "Se": 39.1}}, "ground_state": {"method": "r²SCAN+rVV10", "program": "our DFT code", "energy_above_hull_meV_per_atom": 9, "magnetic_order": "ferromagnetic", "kind_of_order_is_decided_in_this_method": false}, "notes_on_the_results": {"notes": ["The remaining notes are on the crystal's structure and ground state.", "The magnetic order is undecided, since the lowest states are too close to rank with confidence."]}, "run_times": {"this_property": ["Our DFT code, r²SCAN+rVV10 single point with Bader charges (16 atoms, 8×8×8 k-mesh, spin-polarised): 22 min on 32 vCPUs (Intel Xeon)."]}}